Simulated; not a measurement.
{"formula": "NaCuZr2Se5", "space_group": "Cmcm", "property": "band gap", "method": {"name": "HSE06, without phonons or spin–orbit coupling, but for the values that name the coupling", "program": "dft", "known_error": "In our tests on nine compounds of Cu with an early transition metal, HSE06 was usually too wide, by 0.3 eV on average, and in two such oxides of Ag it was within 0.25."}, "notes": ["Coordinates of k are in the reciprocal axes of the conventional cell."], "structure": {"cell": {"a": 3.825, "b": 13.764, "c": 16.438}, "sites": [["Na", "4c", 0, 0.028, 0.25], ["Cu", "4c", 0, 0.3134, 0.25], ["Zr", "8f", 0, 0.2137, 0.599], ["Se", "4c", 0, 0.7021, 0.25], ["Se", "8f", 0, 0.1558, 0.0578], ["Se", "8f", 0, 0.4179, 0.1329]], "relaxed_in": "r²SCAN", "starting_structure": "a guess, made by putting other elements into another crystal's structure, and relaxing or resizing it with learned potentials"}, "values": {"band_gap_eV": 1.1, "gap_type": "indirect", "valence_top_at": "Γ", "conduction_bottom_at": "zone-boundary point k = (0, 1, 0)", "least_direct_gap_eV": 1.16, "least_direct_gap_at": "Γ", "band_gap_with_spin_orbit_eV": 1.05}, "ground_state": {"method": "r²SCAN", "program": "dft", "energy_above_hull_meV_per_atom": 0, "band_gap_eV": 0.66, "magnetic_order": "none"}, "notes_on_the_results": {"notes": ["The gap with spin–orbit coupling is HSE06's, less the 0.05 eV that the coupling takes from the gap in r²SCAN on this structure."]}, "run_times": {"this_property": ["HSE06 single point with band energies (18 atoms, 40 k-points, bands at 4 k-points): 34 s on 32 vCPUs (Intel Xeon).", "HSE06 single point (18 atoms, 40 k-points): 25 s on 32 vCPUs (Intel Xeon).", "r²SCAN+SOC single point with band energies (18 atoms, 48 k-points, with a search for the band edges over many further k-points): 50 s on 16 vCPUs (Intel Xeon).", "Together these used 45 vCPU-minutes.", "Of these, the runs added for a study of the band edges with spin–orbit coupling (methods run: r²SCAN+SOC) used 13 vCPU-minutes.", "A calculation may also rest on runs that weren't added for it."]}}